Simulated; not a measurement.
{"formula": "Mg3In2Se6", "space_group": "R3", "property": "refractive index and optical absorption", "method": {"name": "r²SCAN+rVV10 by independent particles, moved to HSE06's gap, without excitons, local fields, phonons or spin–orbit coupling", "program": "dft", "known_error": "In our tests on 54 crystals with direct gaps over 1.2 eV, it missed the refractive index measured below the gap by 3% on average, while Abbe numbers were about a quarter too high, and absorption near the edge was often only half the measured."}, "notes": ["The onsets share the error of HSE06's gap. In our tests on 150 semiconductors to which it gave 1 to 4 eV, HSE06 missed the measured gap by 0.3 eV on average, and was up to about 1 eV too narrow in ionic ones.", "The remaining notes are on the crystal's structure and ground state.", "The gap in r²SCAN+rVV10 is typically 20 to 30% too narrow, by our tests."], "caution": "Some of these results are doubtful; see the notes after them.", "structure": {"cell": {"a": 7.226, "c": 20.198}, "sites": [["Mg", "9b", 0.0021, 0.3171, 0], ["In", "3a", 0, 0, 0.1636], ["In", "3a", 0, 0, 0.4993], ["Se", "3a", 0, 0, 0.2941], ["Se", "3a", 0, 0, 0.6287], ["Se", "3a", 0, 0, 0.9525], ["Se", "9b", 0.0223, 0.3542, 0.4614]], "relaxed_in": "r²SCAN+rVV10", "starting_structure": "a calculated one, made by putting other elements into a structure from the Materials Project or the Crystallography Open Database and relaxing it with the learned potential PET-OMat"}, "values": {"refractive_index_at_long_wavelengths": 2.32, "electronic_permittivity": 5.38, "refractive_index_at_589_nm": 2.52, "refractive_index_at_589_nm_by_polarisation": {"across c": 2.52, "along c": 2.51}, "birefringence_at_long_wavelengths": 0.025, "birefringence_at_589_nm": 0.016, "abbe_number": null, "onset_of_direct_absorption_at_1_per_μm_eV": 2.36, "onset_above_band_gap_eV": 0.35, "onset_of_direct_absorption_at_10_per_μm_eV": 3.4, "direct_absorption_at_589_nm_per_μm": 0.52, "efficiency_of_an_ideal_solar_cell_0.5_μm_thick_by_direct_absorption_percent": 16.4}, "ground_state": {"method": "r²SCAN+rVV10", "program": "dft", "energy_above_hull_meV_per_atom": 39, "magnetic_order": "none"}, "notes_on_the_results": {"notes": ["Every transition is moved up by 0.50 eV, which makes the least direct gap 2.00 eV, as in HSE06. That is also its band gap.", "The transition across r²SCAN+rVV10's least direct gap, at Γ, is allowed: its Kane energy 2|p|²/m is 1.15 eV, as a mean over polarisations (0.00 across c and 3.4 along c).", "Direct absorption that is under 1 per μm, but can still matter in a thick piece, begins at the least direct gap of 2.00 eV.", "Some polarisation reaches 1 per μm at 2.05 eV, and at 2.39 eV all of them do, a spread of 0.34 eV. By axis, it is first reached at 2.39 eV across c and 2.05 eV along c.", "Up to 9 eV, the mean ε₂, smoothed, has a peak of 8.7 at 6.6 eV.", "Light of 589 nm lies above the direct gap, so the index there is the real part of a complex one, which we haven't tested and which can change fast with the wavelength. The mean index rises by 0.1566 from 656 to 486 nm, for an Abbe number of 9.7, which doesn't count, since the crystal absorbs at or near those wavelengths.", "Sunlight (AM1.5G) offers 14.5 mA/cm² above the band gap of 2.00 eV, of which a film 500 nm thick on a mirror, with no reflection at its front, absorbs 10.5. With only the radiative loss of a perfect absorber with that gap, a film's efficiency would be 16.4%."]}, "run_times": {"this_property": ["HSE06 single point with band energies (11 atoms, 50 k-points, bands at 2 k-points): 44 s on 16 vCPUs (AMD EPYC).", "r²SCAN+rVV10 single point with independent-particle optics, 2 runs (11 atoms, 4×4×4 k-mesh): 55 s (1 k-point for the optics, 21 empty bands) and 17 min (55 empty bands) on 4 vCPUs (AMD EPYC).", "Together these used 84 vCPU-minutes."]}}